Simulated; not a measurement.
{"formula": "SrCu2(BO3)2", "space_group": "I-42m", "property": "surface energy and band edges", "of": {"face": "(1 0 3)", "terminations": ["Sr, with Cu2B2O6 (out of SrCu2B2O6) at 1.08 Å and O at 1.59 Å beneath it as cut", "Sr (out of SrCu2B2O6), with O at 0.51 Å, Cu at 0.62 Å, O at 0.82 Å, BO at 0.94 Å and BO at 1.22 Å beneath it as cut"]}, "method": {"name": "r²SCAN on a slab", "program": "dft"}, "notes": ["The cut isn't flat, but goes round some atoms.", "The cut breaks 9.6 Sr–O (2.60 to 2.65 Å) and 1.6 Cu–O (1.93 Å) bonds per nm², for the two new faces together.", "The slab's two sides differ, so its energy and stress are their means, and any pair of numbers is in the order of the terminations.", "The slab is bare and stoichiometric. A learned potential (PET-OMat) chose its cut and starting positions, from which r²SCAN relaxed it, with its middle held.", "The remaining notes are on the crystal's structure and ground state.", "A non-collinear magnetic order, of which none was calculated, may be lower.", "r²SCAN can choose the wrong magnetic order, or give one to a crystal that really has none."], "caution": "Some of these results are doubtful; see the notes after them.", "structure": {"cell": {"a": 8.999, "c": 6.682}, "sites": [["Sr", "4c", 0, 0.5, 0], ["Cu", "8i", 0.1148, 0.1148, 0.2233], ["B", "8i", 0.2042, 0.2042, 0.7581], ["O", "8i", 0.0982, 0.0982, 0.787], ["O", "16j", 0.1462, 0.328, 0.2447]], "relaxed_in": "r²SCAN", "starting_structure": "a measured one from the Crystallography Open Database", "slab": {"atoms": 176, "thickness_A": 17.3, "surface_cell": {"a": 9.0, "b": 14.62, "gamma": 107.9}}}, "values": {"mean_surface_energy_J_per_m2": null, "ionisation_energy_eV": null, "electron_affinity_eV": null}, "ground_state": {"method": "r²SCAN", "program": "dft", "energy_above_hull_meV_per_atom": 35, "magnetic_order": "antiferromagnetic"}, "notes_on_the_results": {"notes": ["More than 3.5 Å below the face, neighbouring atoms move 0.5 Å against each other as the slab relaxes, so it may no longer be a piece of this crystal. So its figures are unreliable, and none is given as a value.", "The remaining notes are on the crystal's structure and ground state.", "Without a U, the gap in r²SCAN of a compound with moments on an open d shell can be several times too narrow."], "on_the_method": {"known_error": "None applies, since it gives no value."}}, "run_times": {"this_property": ["The learned potential PET-OMat, first guess at the structure, which DFT may not use (22 atoms): 10 s on 4 vCPUs (AMD EPYC).", "The learned potential PET-OMat, screening and relaxations of candidate slabs, 5 runs: from 9 s (at most 96 atoms) to 9.9 min (at most 96 atoms, 8 faces) on 16 vCPUs (AMD EPYC), summing to 26 min.", "r²SCAN single point, 20 runs (spin-polarised): from 16 s (22 atoms, 45 k-points) to 6.5 min (176 atoms, 8 k-points, cell with vacuum) on 16 vCPUs (AMD EPYC), summing to 47 min.", "r²SCAN single point, 2 runs (176 atoms, 28 k-points, spin-polarised, cell with vacuum): 13 to 15 min each on 32 vCPUs (Intel Xeon).", "r²SCAN relaxation in a fixed cell, 8 runs (spin-polarised, cell with vacuum): from 65 s (44 atoms, 9 k-points, 6 steps) to 13 min (176 atoms, 6 k-points, 8 steps) on 16 vCPUs (AMD EPYC), summing to 36 min.", "r²SCAN single point with band energies, 4 runs (spin-polarised, cell with vacuum): from 2.5 min (66 atoms, 16 k-points, bands at 20 k-points) to 15 min (176 atoms, 8 k-points, bands at 17 k-points) on 16 vCPUs (AMD EPYC), summing to 38 min.", "r²SCAN single point with band energies (22 atoms, 3×3×3 k-mesh, bands at 1 k-point, spin-polarised): 20 s on 4 vCPUs (AMD EPYC).", "HSE06 single point with band energies (22 atoms, 3×3×3 k-mesh, bands at 7 k-points, spin-polarised): 48 s on 16 vCPUs (AMD EPYC).", "HSE06 single point, 3 runs (spin-polarised, cell with vacuum): from 3.7 min (44 atoms, 9 k-points) to 13 min (110 atoms, 4 k-points) on 16 vCPUs (AMD EPYC), summing to 22 min.", "Together these used 60 vCPU-hours.", "These runs were for 4 cuts of its faces together."]}}